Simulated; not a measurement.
{"subject": "Segregation of Si in place of W to the (211) twin boundary of WSi2 (C11b)", "series": ["Guests in place of W at the (211) twin boundary of WSi2 (C11b), in which the guest changes", "Si in place of W at the grain boundaries of WSi2 (C11b), in which the boundary changes"], "method": "Plane-wave PAW r²SCAN, at a cutoff of 330 eV, with no spin–orbit coupling, zero-point energy or entropy. The periodic cell has 162 sites and one guest for every 0.85 nm² of the boundary, 8.4 Å from its images. Its size is fixed, and its second boundary, whose atoms are held, is 12.9 Å away. The learned potential PET-MAD proposed forms at the boundary from 29 starts. r²SCAN relaxed 3 of those forms, mostly the likeliest to be lowest. The perfect crystal, in a cell of 81 sites, was searched likewise. A guest beside a vacancy wasn't tried, and a large one may lie lower there. Relaxations ran to 0.015 eV/Å, looser than the program's default, on 4 k-points with a Gaussian smearing of 0.25 eV. Each energy is a single point on 27 k-points, at a smearing of 0.15 eV, with a search for lower electronic states, extrapolated to no smearing. In those the program solves a few k-points and interpolates to the rest, which isn't its default, and the search's trials take a coarser mesh. The other cells' meshes are about as dense. The other methods are such single points on r²SCAN's lowest structures, scaled to their own volume of WSi2: PBEsol (330 eV, lengths × 0.9988) and RPBE (330 eV, lengths × 1.011). Neighbours are an element's atoms up to 1.25 times as far as its nearest. A segregation energy is a form's energy less that of the guest's lowest form in the perfect crystal, so a negative one means that the boundary binds it. The perfect crystal's lowest form was also relaxed in r²SCAN in a cell of 432 sites. That changes its lowest energy by -0.20 eV in r²SCAN, -0.11 eV in PBEsol and -0.11 eV in RPBE, and the segregation energies count from there. Whether the guest would dissolve or precipitate isn't tested.", "known_errors": "In our tests on 6 cases in conducting compounds, twice the area moved the lowest segregation energy by 0.03 eV on average (3% of the mean size, and at most 0.05 eV), and the change in the work of separation by 0.02 eV on average (2% of the mean size, and at most 0.03 eV). Harder searches on other potentials found a form over 0.05 eV lower, in the bulk or at the boundary, in 1 of 20 random cases, and on the faces in 1 of 20. The wider cells were of NiAl, RuAl and TiN, the searches were in those, ZrN and TaN, and neither had a silicide or an antisite. In MoSi2 and WSi2 a defect's energy can converge slowly with the cell's size. So a weak binding's sign may differ at a lower coverage. ", "lab_check": "Too few measurements could be compared to pass or fail our segregation energies in conducting compounds. Against the only one, a loosely measured free energy in NiAl, r²SCAN bound the guest too strongly, by 438% of the measured size.", "clean_boundary": {"method": "r²SCAN", "crystal": "C11b", "disorientation_deg": 42.16, "energy_J_m2": 1.596, "excess_volume_A": 0.22, "work_of_separation_J_m2": 3.33, "roomiest_hole_radius_A": 2.23, "roomiest_hole_radius_in_the_bulk_A": 1.74, "repeat_in_coincidence_cells": 1, "found_by": "A search of 1,173 trials on interatomic potentials, ranked by the learned PET-MAD, varied the grains' slide, the boundary's number of atoms and its repeat, at the crystal's composition. r²SCAN relaxed the lowest candidates, and this is the lowest of those that ended soundly, or the simplest that ties with it."}, "in_the_perfect_crystal": [{"form": "in place of W", "r²SCAN": {"site_without_the_guest": {"neighbours": "10 Si at a mean 2.61 Å and 4 W at a mean 3.21 Å", "Voronoi_volume_A3": 13.4}, "guest_off_that_site_A": 0.42, "guest_to_neighbours_A": {"Si": [2.41, 2.41, 2.62, 2.62, 2.67, 2.67, 2.67, 2.68, 2.98, 2.98], "W": [2.92, 2.92, 3.56, 3.57]}, "guest_Voronoi_volume_A3": 13.8, "largest_move_of_the_host_A": 0.16, "guest_Bader_charge_e": 0.07}}], "at_the_boundary": [{"form": "in place of W, 1.1 Å from the plane", "such_places_per_nm2": 7.02, "r²SCAN": {"site_without_the_guest": {"neighbours": "9 Si at a mean 2.59 Å and 4 W at a mean 3.21 Å", "Voronoi_volume_A3": 14.1}, "guest_off_that_site_A": 1.0, "guest_to_neighbours_A": {"Si": [2.32, 2.44, 2.47, 2.59, 2.68], "W": [2.78, 2.81]}, "guest_Voronoi_volume_A3": 15.4, "largest_move_of_the_host_A": 0.7, "guest_Bader_charge_e": 0.04, "segregation_energy_eV": -2.37}}, {"form": "in place of W, 0.4 Å from the plane (the roomiest site)", "such_places_per_nm2": 3.51, "r²SCAN": {"site_without_the_guest": {"neighbours": "10 Si at a mean 2.65 Å and 4 W at a mean 3.30 Å", "Voronoi_volume_A3": 14.5}, "guest_off_that_site_A": 0.69, "guest_to_neighbours_A": {"Si": [2.38, 2.4, 2.43, 2.53, 2.58, 2.6, 2.75], "W": [2.68]}, "guest_Voronoi_volume_A3": 14.2, "largest_move_of_the_host_A": 0.42, "guest_Bader_charge_e": -0.03, "segregation_energy_eV": -1.65}}, {"form": "in place of W, 3.0 Å from the plane (the tightest site)", "such_places_per_nm2": 7.02, "r²SCAN": {"site_without_the_guest": {"neighbours": "9 Si at a mean 2.59 Å and 4 W at a mean 3.22 Å", "Voronoi_volume_A3": 13.8}, "guest_to_neighbours_A": {"Si": [2.48, 2.51, 2.61, 2.63, 2.64, 2.7, 2.71, 2.72, 2.73], "W": [2.95, 2.97, 3.43, 3.54]}, "guest_Voronoi_volume_A3": 14.4, "largest_move_of_the_host_A": 0.15, "guest_Bader_charge_e": 0.01, "segregation_energy_eV": -0.96}}], "lowest_form": {"segregation_energy_eV": {"r²SCAN": -2.37, "PBEsol": -2.16, "RPBE": -2.13}, "agreement": "The methods agree on the sign. In r²SCAN, PBEsol and RPBE the boundary binds the guest. They span 0.24 eV, or 10% of the largest."}, "cohesion": {"method": "The cell is parted at the weakest cut that was found for the clean boundary (others may be as weak) by 13 Å of vacuum, with a dipole correction, and relaxed. The change in the work of separation is the guest's energy on the faces less that in its lowest form at the boundary (Rice and Wang's measure), so a positive one strengthens it and a negative one embrittles it. This is ideal brittle parting, with no plasticity, and it matters only as far as the guest gathers there. r²SCAN relaxed 3 of the potential's forms on the faces.", "lab_check": "Too few measurements could be compared to pass or fail our changes to cohesion in conducting compounds. r²SCAN had the right sign for 0 of 2 guests that mechanical tests find to strengthen NiAl's boundaries, or for 2 of 2 with the guest left where the cut finds it. No other compound was checked.", "with_the_guest_in_its_lowest_form_on_or_just_under_either_face": {"form": "in the outermost plane of a face that ends in Si, with one W site left empty 1.6 Å away", "r²SCAN": {"site_without_the_guest": {"neighbours": "7 Si at a mean 2.55 Å and 2 W at a mean 3.13 Å"}, "guest_off_that_site_A": 1.63, "guest_to_neighbours_A": {"Si": [2.32, 2.35, 2.54], "W": [2.54]}, "largest_move_of_the_host_A": 0.28, "guest_Bader_charge_e": -0.15, "change_in_work_function_eV": -0.05, "segregation_energy_eV": -4.83}, "change_in_work_of_separation_eV_per_guest": {"r²SCAN": -2.46, "PBEsol": -2.33, "RPBE": -2.13}, "at_this_coverage": {"r²SCAN": {"J_m2": -0.46, "percent_of_the_clean_work": -13.8}}, "agreement": "The methods agree on the sign. In r²SCAN, PBEsol and RPBE it lowers the work of separation of the boundary. They span 0.33 eV, or 13% of the largest."}, "with_the_guest_left_where_that_cut_finds_it": "the same form"}, "structure": {"about": "The lowest form at the boundary, relaxed in r²SCAN, in Å, from the guest outwards. The boundary is normal to z.", "cell": [[9.336, 3.967, 0.0], [-2.873, 7.935, 0.0], [0.0, 0.0, 25.862]], "atoms": "Si 0.00 0.00 0.00; Si 1.32 -0.88 1.70; Si -0.74 -2.33 -0.07; Si 1.64 1.84 -0.08; Si -1.66 1.80 0.84; Si -0.06 -1.26 -2.37; W 2.06 0.13 -1.85; W -0.84 0.31 2.67; Si -0.07 1.23 -2.84; Si 1.30 1.73 2.24; Si -2.93 -0.97 -0.92; Si -0.80 3.02 -0.94; Si -0.83 -2.26 2.29; Si 2.08 -2.43 -1.33; Si -2.95 1.52 -1.36; W 3.52 0.51 1.11; W 1.33 -3.47 1.11; W -2.20 -0.14 -3.25; W -3.80 0.55 1.10; Si 3.36 -2.01 1.05; Si 2.13 2.68 -2.36; Si -0.84 2.88 3.03; W -0.04 -3.82 -1.91; Si -2.98 -1.04 3.09; Si -3.88 -1.95 1.07; Si 4.26 -1.01 -0.91; Si -2.23 -2.70 -2.79; W 2.06 0.06 3.99; W 1.40 4.30 -0.51; W -2.91 -3.61 -0.50; Si -0.09 -1.33 4.54; Si 4.27 1.54 -1.35; Si 3.24 3.28 1.20; W 0.66 -0.41 -4.70; Si 2.05 -2.52 3.58; Si -2.99 1.50 3.50; Si 2.81 -1.56 -3.75; Si -1.07 -4.69 1.21; Si -2.22 2.42 -3.77; W -0.06 3.81 -3.24; Si -0.10 1.22 4.95; Si 2.80 0.99 -4.20; Si 0.65 -2.97 -4.20; W 1.33 4.28 2.67; Si 4.24 -1.06 3.10; W -2.98 -3.64 2.67; W -5.08 0.13 -1.91; W -0.08 -3.89 4.03; Si 2.08 2.64 4.50; Si 0.66 2.16 -5.15; Si -1.49 -1.81 -5.16; Si 4.19 1.50 3.53; Si -1.49 0.73 -5.63; W -2.24 -0.17 5.43; W 4.94 -0.14 -3.25; Si -4.37 -1.55 -3.76; Si -5.76 1.75 -0.14; Si -2.25 -2.74 4.95; Si -2.17 -5.24 -2.34; Si -4.38 1.00 -4.19; Si 2.10 5.23 -2.79; Si -5.82 1.72 2.30; W -5.11 0.08 4.04; W 2.80 3.56 -4.69; W -1.51 -4.37 -4.69; W -0.08 3.78 5.43; Si 2.79 -1.58 5.92; Si -2.24 2.38 5.91; W 0.64 -0.43 6.84; Si 2.79 0.96 6.38; Si 1.38 -2.07 -6.60; W 3.53 -0.67 -6.08; Si 0.63 -3.02 6.36; W -1.50 3.30 -6.08; W -3.64 -0.66 -6.06; Si 1.37 0.48 -7.02; Si -2.22 -5.28 4.51; W 4.93 -0.17 5.43; Si 0.65 4.70 -5.63; Si -3.66 -3.24 -5.62; Si 2.07 5.19 4.96; Si -4.39 -1.58 5.92; W -0.78 -0.94 -7.51; Si 0.64 2.13 7.32; Si -1.52 -1.83 7.32; Si 3.54 1.90 -6.58; Si -3.65 1.90 -6.58; Si -4.40 0.96 6.36; Si -0.79 -3.49 -7.02; Si 5.68 -1.80 -5.16; Si -1.52 0.71 7.78; W 2.79 3.53 6.85; Si -0.78 1.63 -7.99; W 1.37 3.03 -7.51; W -1.52 -4.40 6.85; Si -2.93 -2.34 -7.99; Si -2.96 0.20 -8.43; W 3.51 -0.69 8.25; W -1.52 3.27 8.24; Si 3.52 4.44 -7.01; W -3.67 -0.69 8.25; Si 0.63 4.67 7.78; Si 1.37 -2.09 8.75; Si -3.67 -3.26 7.79; W 2.08 -1.20 -8.90; Si 1.35 0.46 9.18; Si 4.25 -2.34 -7.99; Si 4.22 0.20 -8.43; Si -0.81 4.16 -8.43; W -2.94 -4.91 -7.51; Si 5.67 -1.83 7.32; Si 3.52 1.88 8.75; Si -3.66 1.88 8.75; Si 2.12 1.36 -9.41; W -0.79 -0.96 9.67; Si -0.03 -2.61 -9.41; W -2.95 2.77 -8.89; Si -0.80 -3.51 9.18; Si -0.05 -0.07 -9.86; W 1.36 3.01 9.67; W 4.23 2.77 -8.89; Si -0.79 1.62 10.15; W -0.05 2.53 -10.28; W -2.21 -1.44 -10.28; Si -5.06 1.36 -9.41; Si 3.51 4.42 9.18; Si 2.10 3.90 -9.86; Si -2.94 -2.35 10.15; Si -2.21 -4.04 -9.86; Si -2.24 1.14 -10.64; Si -2.97 0.19 10.59; W -2.95 -4.92 9.67; Si 4.24 -2.35 10.16; W 2.07 -1.21 11.05; Si 2.79 -2.83 -10.64; Si 4.21 0.18 10.59; Si -0.82 4.15 10.59; W 4.97 -1.44 -10.28; W -2.96 2.76 11.05; Si 4.94 1.14 -10.64; Si 2.12 1.35 11.57; Si -0.04 -2.62 11.57; Si 0.91 0.86 -11.85; W 0.73 -1.63 -11.85; Si -0.05 -0.07 12.02; W 4.22 2.76 11.05; Si 3.14 -0.41 -11.85; Si -1.25 -3.10 -11.85; W 2.89 2.33 -11.85; Si -1.89 3.56 -11.85; Si -4.04 -0.41 -11.85; W -0.05 2.53 12.44; Si -5.06 1.35 11.57; W -2.21 -1.44 12.44; Si 2.10 3.90 12.02; W -4.29 2.33 -11.85; Si -2.21 -4.04 12.02; Si -2.24 1.14 12.80; Si 3.06 4.83 -11.85; Si 2.79 -2.83 12.80; W 4.97 -1.44 12.44; Si 4.94 1.14 12.80"}, "run_times": ["relaxations with the learned potential PET-MAD, which propose the guest's sites, 3 runs (81 to 162 atoms): 67 to 201 s each on 16 vCPUs (AMD EPYC, Intel Xeon).", "r²SCAN relaxation, 14 runs (81 to 162 atoms): 47 to 470 s each on 8 vCPUs (AMD EPYC, Intel Xeon).", "r²SCAN single point, with a search for lower electronic states, in the DFT code, 4 runs (81 atoms): 194 to 318 s each on 8 vCPUs (AMD EPYC).", "PBEsol stresses of the perfect crystal, for its lattice, in the DFT code (3 atoms): 22 s on 16 vCPUs (AMD EPYC).", "PBEsol single point, with a search for lower electronic states, in the DFT code, 4 runs (81 atoms): 87 to 134 s each on 8 vCPUs (AMD EPYC).", "RPBE stresses of the perfect crystal, for its lattice, in the DFT code (3 atoms): 25 s on 16 vCPUs (AMD EPYC).", "RPBE single point, with a search for lower electronic states, in the DFT code, 4 runs (81 atoms): 73 to 165 s each on 8 vCPUs (AMD EPYC).", "r²SCAN single point, with a search for lower electronic states, in the DFT code, 3 runs (162 to 432 atoms): 28 to 82 s each on one H100.", "r²SCAN single point, with a search for lower electronic states, in the DFT code, 5 runs (162 atoms): 24 to 37 s each on one H200.", "PBEsol single point, with a search for lower electronic states, in the DFT code, 4 runs (162 atoms): 16 to 29 s each on one H200.", "RPBE single point, with a search for lower electronic states, in the DFT code, 2 runs (162 atoms): 15 to 26 s each on one H200.", "RPBE single point, with a search for lower electronic states, in the DFT code, 4 runs (162 to 432 atoms): 19 to 31 s each on one H100.", "r²SCAN relaxation (432 atoms): 18 s on one H100.", "PBEsol single point, with a search for lower electronic states, in the DFT code, 2 runs (432 atoms): 27 to 29 s each on one H100."]}